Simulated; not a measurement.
{"formula": "NiPtTeO6", "space_group": "P4_2nm", "property": "relaxed structure and formation energy", "method": {"name": "r²SCAN+U (U = 2.4 eV on Ni)", "program": "dft", "known_error": "On oxides and halides with a U in our tests, it missed measured formation enthalpies by 0.03 eV per atom and volumes by 1% on average. Its competing phases and elements may have used any of our builds. Put on one zero, their energies agreed within 0.13 meV per atom in nine of ten, but about one magnetic run in fifty ended in another state."}, "notes": ["A learned potential took the relaxation's first steps, and DFT finished it. No distortion of lower symmetry was looked for, except any that an order of spins or orbitals brings, so the crystal may be unstable against one.", "The values with spin–orbit coupling rest on a further run, with no atom moved and the spins started along c. All the others leave it out.", "The hull is built from a list of measured and predicted phases of these elements, in the same method. Most of those were relaxed by a learned potential and then loosely by DFT, which in a few left the potential's cell as it was.", "The energies of the metals with a U, and of O₂, F₂ and Cl₂, each have a shift that is fitted to measured formation enthalpies.", "A label such as O1 counts that element's sites, in the structure's order.", "The formation energy is relative to Ni's fitted energy, fcc Pt, trigonal Te and O₂'s fitted energy.", "Our list of phases has no other structure of this formula, so none was compared.", "Its gap is called direct or indirect in the zone of the magnetic cell, which is twice as large as the crystal's primitive cell and folds its bands.", "In our tests on oxides of divalent Mn or Ni, the gap in r²SCAN with a U was mostly too narrow, by up to 1.8 eV.", "r²SCAN+U can choose the wrong magnetic order, or give one to a crystal that really has none."], "values": {"formation_energy_eV_per_atom": -1.07, "energy_above_hull_meV_per_atom": 0, "band_gap_eV": 1.02, "gap_is_direct": true, "least_direct_gap_eV": 1.02, "density_g_per_cm3": 8.13, "volume_Å3_per_atom": 10.83, "magnetic_order": "antiferromagnetic", "kind_of_order_is_decided_in_this_method": true, "net_moment_μB_per_formula_unit": 0.0, "formation_energy_with_spin_orbit_eV_per_atom": -1.074, "band_gap_with_spin_orbit_eV": 1.05, "dimensions_of_bonding": 3, "is_polar": true, "nearest_neighbours_Å": {"Te–O": 1.94, "Pt–O": 2.0, "Ni–O": 2.01}, "neighbours": {"Ni": "6 O at 2.01 Å [NiO₆ octahedron, angles 77 to 102°]", "Pt": "6 O (2 at 2.00 and 4 at 2.01 Å) [PtO₆ octahedron, angles 76 to 102°]", "Te": "6 O (2 at 1.94 and 4 at 1.95 Å) [TeO₆ octahedron, angles 78 to 101°]", "O1": "1 Te at 1.95 Å, 1 Pt at 2.01 Å and 1 Ni at 2.01 Å", "O2": "1 Te at 1.94 Å, 1 Pt at 2.00 Å and 1 Ni at 2.01 Å", "O3": "1 Te at 1.95 Å, 1 Ni at 2.01 Å and 1 Pt at 2.01 Å"}, "shortest_distances_of_other_pairs_Å": {"Ni–Pt": 3.08}, "lowest_mixture_of_other_formulas": [{"formula": "NiTeO4", "space_group": "P2_1/c", "share_of_atoms": 0.667, "formation_energy_eV_per_atom": -1.219, "structure_is_from": "the Materials Project"}, {"formula": "PtO2", "space_group": "Pnnm", "share_of_atoms": 0.333, "formation_energy_eV_per_atom": -0.724, "structure_is_from": "the Materials Project"}], "energy_above_that_mixture_meV_per_atom": -16}, "structure": {"cell": {"a": 4.589, "c": 9.258}, "sites": [["Ni", "2a", 0, 0, 0], ["Pt", "2a", 0, 0, 0.3331], ["Te", "2a", 0, 0, 0.6684], ["O", "4c", 0.1898, 0.1898, 0.5045], ["O", "4c", 0.192, 0.192, 0.8293], ["O", "4c", 0.1992, 0.1992, 0.1665]], "relaxed_in": "r²SCAN+U (U = 2.4 eV on Ni)", "before_relaxation": {"source": "a calculated one from the Alexandria database", "space_group": "P4_2nm", "cell": {"a": 4.645, "c": 9.375}, "sites": [["Ni", "2a", 0, 0, 0], ["Pt", "2a", 0, 0, 0.3329], ["Te", "2a", 0, 0, 0.6683], ["O", "4c", 0.1898, 0.1898, 0.5039], ["O", "4c", 0.1916, 0.1916, 0.8302], ["O", "4c", 0.198, 0.198, 0.166]]}}, "notes_on_the_results": {"notes": ["Through its 6 O, Ni shares edges with 1 Pt and 1 Te, and corners with 4 Pt and 4 Te. Through its 6 O, Pt shares edges with 1 Ni and 1 Te, and corners with 4 Ni and 4 Te. Through its 6 O, Te shares edges with 1 Ni and 1 Pt, and corners with 4 Ni and 4 Pt.", "The relaxed crystal is itself among the listed phases, one from Alexandria.", "Occupations of the d shells' natural orbitals, out of 1 for each spin, with U = 2.4 eV on Ni: Ni, majority 1.00, 0.99 × 3, 0.98 and minority 1.00, 0.99 × 2, 0.14 × 2."]}, "run_times": {"relaxation_and_ground_state": ["The learned potential PET-OMat, first guess at the structure, which DFT may not use (18 atoms): 10 s on 4 vCPUs (Intel Xeon).", "r²SCAN+U single point, 8 runs: from 11 s (18 atoms, 75 k-points, light settings) to 40 s (18 atoms, 192 k-points, spin-polarised) on 4 vCPUs (AMD EPYC), summing to 3.4 min.", "r²SCAN+U single point, 5 runs (36 atoms, spin-polarised): from 16 s (32 k-points, light settings) to 34 s (96 k-points) on 16 vCPUs (AMD EPYC), summing to 1.9 min.", "r²SCAN+U relaxation (18 atoms, 75 k-points, spin-polarised, 6 steps): 19 s on 16 vCPUs (AMD EPYC).", "r²SCAN+U single point with band energies, 4 runs (36 atoms, spin-polarised): from 25 s (24 k-points, bands at 13 k-points) to 93 s (96 k-points, bands at 71 k-points) on 16 vCPUs (AMD EPYC), summing to 4.3 min.", "r²SCAN+U+SOC single point with band energies (36 atoms, 24 k-points, bands at 13 k-points): 68 s on 16 vCPUs (AMD EPYC).", "Together these used 2.3 vCPU-hours."]}}